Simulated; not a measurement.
{"subject": "Diffusion of one Zn adatom on Ru(0001), with a full layer of H in fcc hollows", "series": ["Adatoms on Ru(0001), with a full layer of H in fcc hollows, in which the adatom changes"], "substrate": "The cell has Ru₆₄H₁₆ and one adatom, in 10.79 × 10.79 Å at 120°, and is 22.9 Å high. The slab was cut from the bulk crystal, with 4 atomic layers. The lowest 2 are held at the bulk's places. Its lattice constants are r²SCAN+rVV10's. The clean slab was relaxed in each semilocal method, also from one random shake, which found nothing lower by over 0.02 eV.", "method": {"r²SCAN+rVV10": "Plane-wave PAW in the DFT code, with a cutoff of 510 eV (the middle of a smooth one), 3 × 3 k-points centred on Γ, Gaussian smearing of 0.15 eV extrapolated to zero, and a dipole correction. Spin is collinear, with a free moment. Each site and saddle is converged to 0.03 eV/Å on DFT's own forces, and each saddle's DFT curvature along its path is negative or nearly zero, unless a doubt says otherwise. Forces had an SCF tolerance of 1e-6 eV an atom, which is looser than the default. Each energy had the default, and the program's search for lower electronic states.", "rev-vdW-DF2": "Converged in the same way in the same cell, with a cutoff of 510 eV. Its points began at r²SCAN+rVV10's, and it had no search of its own for other sites or paths.", "RPBE": "Converged in the same way in the same cell, with a cutoff of 510 eV. Its points began at r²SCAN+rVV10's, and it had no search of its own for other sites or paths.", "search": "The learned potential PET-MAD-S v1.6.0, corrected to this case's 15 r²SCAN+rVV10 points, proposed the structures. From 6 unlike places it found 2 sites and traced 2 paths between sites. Exchange with the surface's atoms isn't covered. Every energy here is DFT's, but which sites a saddle joins, and the stability of each point in other directions, rest on that corrected potential. Two uncorrected potentials also relaxed starts on and between the surface's caps. DFT tried 2 proposals of theirs, which gave no site under the lowest until then.", "left_out": "The energies have no zero-point or thermal part, and no spin–orbit coupling. The cell is neutral, and the surface has no defects but those named."}, "known_errors": ["Against 87 measured barriers on flat faces, mostly of metals, r²SCAN+rVV10's median error is 26% (0.08 eV), more often too high than too low, which misses our mark of 20%. Between cases that share an adatom or a substrate and differ by over 0.1 eV, it has the right order in 169 of 186 pairs, with a mean error of 47% of the mean difference. The measurements have errors too, and those of different laboratories sometimes differ severalfold. Only 9 of them aren't on metals (Ge(001), Si(001), TiO2(110), graphene), and there the median error is 31% (0.09 eV), or 26% in PBEsol.", "Against 26 measured adsorption energies of metal atoms, nearly all on metals, r²SCAN+rVV10's median error is 26% (0.53 eV; always guessing the measured median gives 15%), and it binds too strongly in 21. That misses our mark of 10%.", "A harder search from other starts, begun on another potential, was made for 19 random cases of this sort (4 slower ones, on the less symmetric faces above all, had not ended, and may do worse). It changed 1 of 18 barriers by over 0.03 eV (+0.12 eV), and 3 more had a value in only one of the searches. Rearranged structures are only met by chance, and it met one over 0.1 eV below the usual search's lowest in 4 of those cases. In one its lowest site was 0.1 eV (3%) lower.", "Thicker or wider slabs of this sort weren't tried with an adatom."], "meanings": "An adsorption energy is from the clean slab and the free atom, and is negative where the atom binds. A barrier for hopping is the highest saddle on the lowest route that was found from the adatom's lowest site to a copy of it, less that site's energy. A structure counts as rearranged, and not as a site, if an atom of the slab has left its place, or if the adatom lies over 2 Å below where it would touch the slab from above (by covalent radii). Hydrogen isn't counted in that height, and at a site the hydrogens may have turned, and one may have left its atom, by up to 4.2 Å.", "doubts": ["Some of these results are doubtful; see the notes after them."], "energies_eV": {"barrier for hopping, in the easiest direction": {"r²SCAN+rVV10": 0.239, "rev-vdW-DF2": 0.098, "RPBE": 0.053}, "adsorption energy": {"r²SCAN+rVV10": -0.703, "rev-vdW-DF2": -0.316}}, "agreement_between_methods": ["The barrier for hopping spans 0.186 eV among these 3 methods, or 143% of their mean size.", "The adsorption energy spans 0.824 eV among these 3 methods, or 217% of their mean size.", "They disagree on the sign of the adsorption energy."], "rates_per_second": {"about": "At 25, 100, 250 and 400 °C, for crossing one copy of that saddle from the site that its barrier counts from, by transition-state theory with no tunnelling or recrossing. Every method takes r²SCAN+rVV10's prefactors, which treat the adatom alone, on a held slab, as a quantum harmonic oscillator. The prefactors haven't been checked against measurements, and an error of 0.1 eV in a barrier changes a rate 49-fold at 25 °C and 5.6-fold at 400 °C.", "hopping, in the easiest direction": {"prefactor": "7.4e12, 7.3e12, 7.2e12, 7.2e12 (from vibrations of 3.1, 3.1 and 4.4 THz at the site, and 1.7 and 3.6 THz across the saddle)", "note": "The barrier is under 3 kT from 25 °C in RPBE, and from 250 °C in rev-vdW-DF2. The motion is then no longer by separate hops, and the rate is only a scale.", "r²SCAN+rVV10": "6.7e8, 4.3e9, 3.6e10, 1.2e11", "rev-vdW-DF2": "1.6e11, 3.5e11, 8.2e11, 1.3e12", "RPBE": "9.4e11, 1.4e12, 2.2e12, 2.9e12", "fastest_over_slowest": "1.4e3, 3.3e2, 62, 25"}}, "routes_in_r²SCAN+rVV10": {"barrier for hopping, in the easiest direction": "Routes of this height span the whole plane. On the corrected potential one of them has 2 moves, of 1.6 and 1.7 Å, and advances by (-1.4, -2.3) Å."}, "sites_and_saddles_in_r²SCAN+rVV10": {"lowest site": {"nearest_neighbours_A": "3 H at 1.98, 3 Ru at 2.61", "height_over_the_clean_slab's_outermost_atom_A": 1.05, "most_displaced_atom_of_the_slab": "H, by 0.13 Å", "adatom's_Bader_charge_e": 0.46, "adatom's_Hirshfeld_moment_muB": 0.0, "change_in_the_work_function_eV": -0.47, "atoms_around_the_adatom_A": "Zn 0.00 0.00 0.00; H 1.46 0.84 -1.04; H 0.00 -1.68 -1.04; H -1.46 0.84 -1.04; Ru 0.00 1.60 -2.06; Ru 1.39 -0.80 -2.06; Ru -1.39 -0.80 -2.06; H -2.70 -1.56 -1.02; H 0.00 3.12 -1.02; H 2.70 -1.56 -1.02; Ru 2.72 1.57 -2.10; Ru -2.72 1.57 -2.10; Ru 0.00 -3.14 -2.10"}, "saddle of the hop": {"energy_over_the_lowest_site_eV": 0.239, "nearest_neighbours_A": "2 H at 2.09, 1 Ru at 2.56", "height_over_the_clean_slab's_outermost_atom_A": 1.49, "most_displaced_atom_of_the_slab": "H, by 0.10 Å", "adatom's_Bader_charge_e": 0.33, "adatom's_Hirshfeld_moment_muB": 0.37, "cell's_moment_muB": 0.45, "change_in_the_work_function_eV": -0.32, "adatom's_rough_share_of_the_motion_along_the_path": 0.98, "atoms_around_the_adatom_A": "Zn 0.00 0.00 0.00; H 0.64 1.31 -1.51; H -0.81 -1.21 -1.51; Ru 0.61 -0.35 -2.46; H 1.96 -1.13 -1.47; H -2.12 1.22 -1.48; Ru -0.76 2.01 -2.52; Ru -2.13 -0.35 -2.52; Ru 1.96 2.01 -2.53; Ru -0.76 -2.70 -2.53; H 3.29 1.21 -1.49; H 0.59 -3.46 -1.49; H -0.76 3.55 -1.48; H -3.45 -1.12 -1.48; Ru 3.30 -0.35 -2.52; Ru 1.95 -2.69 -2.52"}, "other site 1": {"energy_over_the_lowest_site_eV": 0.216, "nearest_neighbours_A": "1 H at 2.28, 1 H at 2.30, 1 H at 2.31, 1 Ru at 2.56", "height_over_the_clean_slab's_outermost_atom_A": 1.62, "most_displaced_atom_of_the_slab": "Ru, by 0.08 Å", "adatom's_Bader_charge_e": 0.29, "adatom's_Hirshfeld_moment_muB": 0.32, "cell's_moment_muB": 0.53, "change_in_the_work_function_eV": -0.35, "atoms_around_the_adatom_A": "Zn 0.00 0.00 0.00; H 1.39 -0.81 -1.62; H -0.03 1.63 -1.62; H -1.44 -0.81 -1.61; Ru -0.03 0.00 -2.56; H 2.67 1.56 -1.61; H -0.03 -3.11 -1.61; H -2.72 1.56 -1.61; Ru 2.69 0.00 -2.65; Ru 1.33 -2.34 -2.65; Ru 1.33 2.36 -2.65; Ru -1.38 -2.34 -2.65; Ru -1.38 2.35 -2.65; Ru -2.74 0.00 -2.65"}}, "clean_surface": {"work_function_eV": {"r²SCAN+rVV10": 5.06, "rev-vdW-DF2": 5.17, "RPBE": 4.83}, "top_layer's_d_band_centre_from_the_Fermi_level_eV": {"r²SCAN+rVV10": {"Ru": -1.83}}}, "free_atom": {"moment_muB": {"r²SCAN+rVV10": 0.0, "rev-vdW-DF2": 0.0, "RPBE": 0.0}}, "notes_on_the_results": {"doubts": ["In RPBE a saddle lies above the free atom, so the atom may leave the surface before it makes that hop."]}, "run_times": ["r²SCAN+rVV10 relaxation of a clean slab (80 atoms): 441 s on 16 vCPUs (AMD EPYC).", "search for sites and paths on the learned potential PET-MAD-S v1.6.0 (81 atoms): 96 s on 8 vCPUs (AMD EPYC).", "r²SCAN+rVV10 single points that steer the search in the DFT code, 4 runs (81 atoms): 86 to 272 s each on 16 vCPUs (AMD EPYC, Intel Xeon 6975P-C).", "search for sites and paths on the learned potential PET-MAD-S v1.6.0, corrected to the DFT points so far, 3 runs (81 atoms): 107 to 267 s each on 8 vCPUs (AMD EPYC).", "r²SCAN+rVV10 points that settle a minimum, and its search for lower states, in the DFT code, 4 runs (81 atoms): 948 to 3,037 s each on 16 vCPUs (AMD EPYC, Intel Xeon).", "r²SCAN+rVV10 points that settle a saddle, and its search for lower states, in the DFT code (81 atoms): 3,029 s on 16 vCPUs (AMD EPYC).", "search for sites between the caps, on the learned potential PET-MAD-S v1.6.0 (81 atoms): 31 s on 16 vCPUs (Intel Xeon).", "search for sites between the caps, on the learned potential PET-OMat-S v1.0.0 (81 atoms): 28 s on 16 vCPUs (AMD EPYC).", "r²SCAN+rVV10 single point of a clean slab, with the search for lower states, in the DFT code (80 atoms): 426 s on 16 vCPUs (AMD EPYC).", "r²SCAN+rVV10 states of a free atom in the DFT code (1 atoms): 29 s on 8 vCPUs (AMD EPYC).", "r²SCAN+rVV10 single points for the adatom's vibrations in the DFT code, 2 runs (81 atoms): 249 to 1,683 s each on 16 vCPUs (AMD EPYC, Intel Xeon).", "rev-vdW-DF2 relaxation of a clean slab, 2 runs (80 atoms): 35 to 281 s each on 16 vCPUs (AMD EPYC).", "rev-vdW-DF2 single point of a clean slab, with the search for lower states, in the DFT code (80 atoms): 289 s on 16 vCPUs (AMD EPYC).", "rev-vdW-DF2 states of a free atom in the DFT code (1 atoms): 20 s on 8 vCPUs (AMD EPYC).", "rev-vdW-DF2 points that settle a minimum, and its search for lower states, in the DFT code, 2 runs (81 atoms): 326 to 363 s each on 16 vCPUs (AMD EPYC).", "rev-vdW-DF2 points that settle a saddle, and its search for lower states, in the DFT code (81 atoms): 779 s on 16 vCPUs (AMD EPYC).", "RPBE relaxation of a clean slab, 2 runs (80 atoms): 30 to 266 s each on 16 vCPUs (AMD EPYC).", "RPBE single point of a clean slab, with the search for lower states, in the DFT code (80 atoms): 233 s on 16 vCPUs (AMD EPYC).", "RPBE states of a free atom in the DFT code (1 atoms): 15 s on 8 vCPUs (AMD EPYC).", "RPBE points that settle a minimum, and its search for lower states, in the DFT code, 2 runs (81 atoms): 439 to 541 s each on 16 vCPUs (AMD EPYC).", "RPBE points that settle a saddle, and its search for lower states, in the DFT code (81 atoms): 606 s on 16 vCPUs (AMD EPYC)."]}